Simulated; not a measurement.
{"formula": "CsRb2UO4", "space_group": "C2/m", "property": "relaxed structure and formation energy", "method": {"name": "r²SCAN+U (U = 1 eV on uranium)", "program": "dft", "known_error": "On oxides and halides of Ce and uranium in our tests, it missed measured formation enthalpies by 0.04 eV per atom on average."}, "notes": ["The values with spin–orbit coupling rest on a further run, with no atom moved and the spins started along c. All the others leave it out.", "The hull is built from a list of measured and predicted phases of these elements, in the same method. Most of those were relaxed by a learned potential and then loosely by DFT, which in a few left the potential's cell as it was.", "The energies of the metals with a U, and of O₂, F₂ and Cl₂, each have a shift that is fitted to measured formation enthalpies.", "A label such as O1 counts that element's sites, in the structure's order.", "The formation energy is relative to bcc Cs, bcc Rb, uranium's fitted energy and O₂'s fitted energy.", "Our list of phases has no other structure of this formula, so none was compared.", "The moments on uranium are the spins alone, without the orbital moment, which opposes the spin and is usually as large or larger. The real moments on uranium, and their order, may be quite different, or they may vanish.", "Uranium has no stable isotope, so this crystal is radioactive.", "Its gap is called direct or indirect in the zone of the magnetic cell, which is twice as large as the crystal's primitive cell and folds its bands.", "The formation energy isn't corrected for spin–orbit coupling.", "In our tests on UO₂, CeO₂ and CeF₃, the gap in r²SCAN+U was about 1 to 3 eV too narrow (against the measured gaps in Chen and Kaltsoyannis, J. Phys. Chem. C 126, 11426, 2022; Lukens et al., Chemical Science, 2023; and Itoh et al., Journal of Luminescence, 2009).", "With spin–orbit coupling a gap in r²SCAN+U is usually too narrow, so it needn't be nearer the real one than the gap without.", "r²SCAN+U can choose the wrong magnetic order, or give one to a crystal that really has none."], "caution": "Some of these results are doubtful; see the notes after them.", "structure": {"cell": {"a": 12.917, "b": 3.637, "c": 7.285, "beta": 101.41}, "sites": [["Cs", "2a", 0, 0, 0], ["Rb", "4i", 0.2541, 0, 0.7323], ["U", "2d", 0, 0.5, 0.5], ["O", "4i", 0.0905, 0, 0.4168], ["O", "4i", 0.4027, 0, 0.2467]], "relaxed_in": "r²SCAN+U (U = 1 eV on uranium)", "before_relaxation": {"source": "a calculated one from the Alexandria database", "space_group": "C2/m", "cell": {"a": 13.087, "b": 3.667, "c": 7.375, "beta": 100.17}, "sites": [["Cs", "2a", 0, 0, 0], ["Rb", "4i", 0.2497, 0, 0.7266], ["U", "2d", 0, 0.5, 0.5], ["O", "4i", 0.0889, 0, 0.4162], ["O", "4i", 0.4046, 0, 0.251]]}}, "values": {"formation_energy_eV_per_atom": -2.5, "energy_above_hull_meV_per_atom": 0, "band_gap_eV": 2.16, "gap_is_direct": true, "least_direct_gap_eV": 2.16, "density_g_per_cm3": 6.0, "volume_Å3_per_atom": 20.97, "magnetic_order": "antiferromagnetic", "kind_of_order_is_decided_in_this_method": true, "net_moment_μB_per_formula_unit": 0.0, "band_gap_with_spin_orbit_eV": 1.92, "dimensions_of_bonding": 3, "is_polar": false, "nearest_neighbours_Å": {"U–O": 2.02, "Rb–O": 2.75, "Cs–O": 3.0}, "neighbours": {"Cs": "6 O (4 at 3.00 and 2 at 3.03 Å)", "Rb": "5 O (2 at 2.75, 1 at 2.80 and 2 at 3.06 Å)", "U": "6 O (2 at 2.02 and 4 at 2.31 Å, the nearest two 180° apart) [UO₆ octahedron, uneven bonds, angles 76 to 104°]", "O1": "2 U at 2.31 Å (104° apart), 3 Rb (1 at 2.80 and 2 at 3.06 Å) and 1 Cs at 3.03 Å", "O2": "1 U at 2.02 Å, 2 Rb at 2.75 Å and 2 Cs at 3.00 Å"}, "shortest_distances_of_other_pairs_Å": {"Cs–Cs": 3.64, "Rb–Rb": 3.64, "U–U": 3.64, "Cs–Rb": 3.84, "Rb–U": 3.84}, "lowest_mixture_of_other_formulas": [{"formula": "Rb3UO4", "space_group": "Cmmm", "share_of_atoms": 0.586, "formation_energy_eV_per_atom": -2.494, "structure_is_by_analogy": true}, {"formula": "Cs4UO5", "space_group": "I4/m", "share_of_atoms": 0.259, "formation_energy_eV_per_atom": -2.404, "structure_is_from": "our own calculations"}, {"formula": "RbUO3", "space_group": "Pm-3m", "share_of_atoms": 0.129, "formation_energy_eV_per_atom": -3.158, "structure_is_from": "the Materials Project"}, {"formula": "Cs5Rb", "space_group": "Cmmm", "share_of_atoms": 0.026, "formation_energy_eV_per_atom": -0.018, "structure_is_from": "Alexandria"}], "energy_above_that_mixture_meV_per_atom": -7}, "notes_on_the_results": {"notes": ["DFT reaches this structure both by itself and after a learned potential has taken the relaxation's first steps. No distortion of lower symmetry was looked for, except any that an order of spins or orbitals brings, so the crystal may be unstable against one.", "Through its 6 O, U shares edges with 2 U. That count leaves out Cs and Rb.", "Occupations of the f shells' natural orbitals, out of 1 for each spin, with U = 1 eV on uranium: U, majority 0.99, 0.35, 0.19, 0.17, 0.09, 0.08, 0.05 and minority 0.27, 0.15, 0.14, 0.09, 0.07, 0.05, 0.00. These 5f orbitals are found without spin–orbit coupling, which would mix them, so the real states are combinations of them.", "The electrons with a U may settle in several states, and this is the lowest that a search found in this cell."]}, "run_times": {"relaxation_and_ground_state": ["The learned potential PET-OMat, first guess at the structure, which DFT may not use (8 atoms): 7 s on 4 vCPUs (AMD EPYC).", "r²SCAN+U single point, 15 runs: from 9 s (8 atoms, 36 k-points, light settings) to 44 s (8 atoms, 128 k-points, spin-polarised, light settings) on 4 vCPUs (Intel Xeon), summing to 7.0 min.", "r²SCAN+U single point, 4 runs (spin-polarised): from 25 s (8 atoms, 240 k-points) to 70 s (32 atoms, 32 k-points, light settings) on 16 vCPUs (Intel Xeon), summing to 2.9 min.", "r²SCAN+U search for the lowest filling of the orbitals, 3 runs (spin-polarised, light settings): from 10 s (8 atoms, 16 k-points) to 22 s (16 atoms, 12 k-points) on 4 vCPUs (Intel Xeon), summing to 49 s.", "r²SCAN+U relaxation, 2 runs (8 atoms, spin-polarised): 18 s (120 k-points, 2 steps) and 55 s (108 k-points, 9 steps) on 16 vCPUs (Intel Xeon).", "r²SCAN+U relaxation (8 atoms, 36 k-points, spin-polarised, 5 steps): 70 s on 4 vCPUs (Intel Xeon).", "r²SCAN+U single point with band energies, 3 runs (16 atoms, spin-polarised): from 15 s (18 k-points, bands at 13 k-points) to 1.8 min (120 k-points, bands at 139 k-points) on 16 vCPUs (Intel Xeon), summing to 2.6 min.", "r²SCAN+U+SOC single point with band energies, 2 runs (16 atoms, 18 k-points): 2.4 min (bands at 13 k-points) and 23 min (with a search for the band edges over many further k-points) on 16 vCPUs (Intel Xeon).", "Together these used 9.2 vCPU-hours."]}}